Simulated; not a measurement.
{"formula": "MgSb", "space_group": "Pbca", "property": "band gap under pressure", "method": {"name": "r²SCAN+rVV10, from cells of slightly less and more volume with the shape and atoms relaxed, at 0 K", "program": "dft", "known_error": "In our tests of r²SCAN on nine mostly stiff crystals without moments, the gap's dE/d ln V was on average 1.0 eV from the measured one and its dE/dP 7 meV per GPa, though a soft crystal's error per GPa can be many times that."}, "notes": ["The slopes leave out spin–orbit coupling, which can change them.", "The remaining notes are on the crystal's structure and ground state.", "Without spin–orbit coupling, a narrow gap in r²SCAN+rVV10 of a compound of Sb, Te, Hg or Tl can be too wide as well as too narrow."], "caution": "Some of these results are doubtful; see the notes after them.", "values": {"gap_slope_with_pressure_meV_per_GPa": 2.2, "gap_slope_with_log_volume_eV": -0.09, "least_direct_gap_slope_with_log_volume_eV": -0.3, "hydrostatic_bulk_modulus_GPa": 41.6}, "structure": {"cell": {"a": 6.295, "b": 8.444, "c": 8.501}, "sites": [["Mg", "8c", 0.0302, 0.1227, 0.1439], ["Sb", "8c", 0.1534, 0.5742, 0.9016]], "relaxed_in": "r²SCAN+rVV10", "starting_structure": "a guess, made by putting other elements into another crystal's structure, and relaxing or resizing it with learned potentials"}, "ground_state": {"method": "r²SCAN+rVV10", "program": "dft", "energy_above_hull_meV_per_atom": 44, "band_gap_eV": 1.15, "band_gap_with_spin_orbit_eV": 1.11, "magnetic_order": "none"}, "notes_on_the_results": {"notes": ["With 2% less and more volume (steps of 0.02 in ln V), and the shape and atoms relaxed, the pressure changes by +0.86 and −0.81 GPa, which is a bulk modulus of 41.6 GPa. Each 1% of volume changes a by 0.26%, b by 0.24% and c by 0.50%.", "The r²SCAN+rVV10 gap changes by 0 meV when squeezed and by −4 meV when stretched, so dE/d ln V is −0.09 eV and dE/dP is 2.2 meV per GPa. The two sides differ, so that slope is rough.", "The least direct gap changes by +3 meV when squeezed and by −9 meV when stretched, so its dE/d ln V is −0.30 eV and its dE/dP is 7.2 meV per GPa. The two sides differ, so that slope is rough.", "A slope of under 1 eV in the volume is within the method's error, so even its sign is unsure."]}, "run_times": {"this_property": ["r²SCAN+rVV10 relaxation in a fixed cell, 6 runs (16 atoms, 96 k-points): from 10 s to 39 s (both of those: 4 steps) on 16 vCPUs, summing to 2.1 min.", "r²SCAN+rVV10 single point with band energies, 3 runs (16 atoms, 24 k-points, bands at 50 k-points): 9 to 23 s each on 16 vCPUs, summing to 46 s.", "Together these used 46 vCPU-minutes."]}}